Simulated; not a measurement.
{"formula": "Ba2CaIrO6", "space_group": "Fm-3m", "property": "magnetic ground state among collinear orders", "method": {"name": "r²SCAN", "program": "dft", "known_error": "On insulators without a U in our tests, it told rightly whether a magnet has a net moment or is an antiferromagnet in 124 of 135, missed measured ordered moments by 0.4 μB on average, and gave an order to 9 of 22 that really have none."}, "notes": ["The moments are spins alone, and a site's is that within a sphere whose radius is about 0.4 of its atom's shortest bond. That holds only a third to three quarters of a 4d or 5d ion's spin.", "The values with spin–orbit coupling rest on a further run, with no atom moved and the spins started along c. All the others leave it out.", "The magnetic orders were compared without spin–orbit coupling, which is strong on Ir, and can change which is lowest."], "caution": "Some of these results are doubtful; see the notes after them.", "values": {"magnetic_order": "antiferromagnetic", "kind_of_order_is_decided_in_this_method": true, "net_moment_μB_per_formula_unit": 0.0, "site_moments_μB": {"Ir": [1.14, -1.14], "O": [0.16, -0.16]}, "with_spin_orbit": {"sizes_of_spin_moments_μB": {"Ir": 1.08, "O": 0.16}}, "without_it_on_the_same_k_points": {"sizes_of_spin_moments_μB": {"Ir": 1.14, "O": 0.16}}, "list_of_orders": [{"order": "the ground state's order (spins opposed in 2/3 of the Ir–Ir pairs at 5.92 Å)", "energy_meV_per_magnetic_atom": -59}, {"order": "spins opposed in half of the Ir–Ir pairs at 5.92 Å", "energy_meV_per_magnetic_atom": -46}, {"order": "parallel spins", "energy_meV_per_magnetic_atom": 0}, {"order": "no moments", "energy_meV_per_magnetic_atom": 535}]}, "structure": {"cell": {"a": 8.37}, "sites": [["Ba", "8c", 0.25, 0.25, 0.25], ["Ca", "4a", 0, 0, 0], ["Ir", "4b", 0.5, 0.5, 0.5], ["O", "24e", 0.2698, 0, 0]], "relaxed_in": "r²SCAN", "starting_structure": "a measured one from the Crystallography Open Database"}, "ground_state": {"method": "r²SCAN", "program": "dft", "energy_above_hull_meV_per_atom": 0}, "notes_on_the_results": {"notes": ["By their coarse meshes of k-points, the list's energies can be several meV off.", "Spins are opposed in 2/3 of the Ir–Ir pairs at 5.92 Å and in none at 8.37 Å. The spins form alternating (100) layers, 4.2 Å apart.", "This is the lowest state found from four collinear starts. The list's distances and energies, per Ir, are from rougher runs with fewer k-points, on the structure relaxed from parallel spins. With the full k-points, and relaxed only where that promised a gain, this state lies 60 meV per Ir below parallel spins. In the list, the state at +535 is a metal.", "Without a U, the gap in r²SCAN of a compound with moments on an open d shell can be several times too narrow."]}}